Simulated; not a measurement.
{"formula": "MnPd6As", "space_group": "P4/mmm", "property": "Bader charges", "method": {"name": "r²SCAN, with Bader's analysis of the density", "program": "our DFT code", "known_error": "In our tests on over 100 crystals, our DFT code's and VASP's mean charges of an element differed by 0.01 e in the median, and by about 0.3 e at most, in perchlorates, where our DFT code's match a calculation with all the electrons."}, "notes": ["Sites are numbered by element in the order of the structure's list, and are given only where an element's atoms differ by 0.05 e or more.", "A Bader charge is not an oxidation state: in a salt it's usually smaller, and in an alloy it also counts how the atoms share the space.", "Our own script averages the atoms' charges, and gives any maximum of the density on a bond between two like atoms of a non-metal or metalloid to those atoms.", "Electrons between the atoms, as in an electride, count as an atom's unless the density has a maximum there.", "The remaining notes are on the crystal's structure and ground state.", "r²SCAN can give a metal moments that are too large, or that the real one lacks, and can choose the wrong order."], "structure": {"cell": {"a": 3.9, "c": 7.873}, "sites": [["Mn", "1a", 0, 0, 0], ["Pd", "1c", 0.5, 0.5, 0], ["Pd", "1d", 0.5, 0.5, 0.5], ["Pd", "4i", 0, 0.5, 0.2507], ["As", "1b", 0, 0, 0.5]], "relaxed_in": "r²SCAN", "starting_structure": "a calculated one from the Alexandria database"}, "values": {"mean_charges_e": {"Mn": 0.97, "Pd": -0.19, "As": 0.19}, "charges_of_unlike_sites_e": {"Pd1": -0.32, "Pd2": -0.07, "Pd3": -0.19}, "mean_basin_volumes_Å3": {"Mn": 10.9, "Pd": 15.6, "As": 15.1}}, "ground_state": {"method": "r²SCAN", "program": "our DFT code", "energy_above_hull_meV_per_atom": 105, "magnetic_order": "ferromagnetic"}, "run_times": {"this_property": ["Our DFT code, r²SCAN single point with Bader charges (8 atoms, 784 k-points, spin-polarised): 78 s on 4 vCPUs (AMD EPYC)."]}}